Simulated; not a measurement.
{"formula": "Ra3GaN3", "space_group": "P6_3/m", "property": "optical response and colour of a metal", "method": {"name": "r²SCAN+rVV10", "program": "dft", "known_error": "In our tests on 21 metals, its reflectance near 633 nm missed the measured one by 4 percentage points in the median, but by 19 to 28 in copper, TiN and AuAl₂, and in an earlier test by 38 in VN."}, "notes": ["The spectrum is that of independent particles, without local fields or spin–orbit coupling. The free electrons' damping isn't calculated, but taken as 0.1 eV. The transitions between bands are smeared by 0.1 eV, and their lifetimes, which would smooth peaks and dips, are left out.", "A reflectance is a flat surface's at normal incidence, and the colour is that of its mirror reflection in daylight. They and ε are means over polarisations. The film is free-standing and has that mean ε, and the sunlight is AM1.5G. The sphere is far smaller than the wavelength, and a value for a range is a mean over photon energy.", "The remaining notes are on the crystal's structure and ground state.", "Nearly all the compounds of Ra from which the hull is built are copies of like elements' compounds, so a missing competing phase is likelier than usual."], "caution": "Some of these results are doubtful; see the notes after them.", "structure": {"cell": {"a": 8.234, "c": 5.846}, "sites": [["Ra", "6h", 0.3593, 0.0675, 0.25], ["Ga", "2c", "1/3", "2/3", 0.25], ["N", "6h", 0.1119, 0.6854, 0.25]], "relaxed_in": "r²SCAN+rVV10", "starting_structure": "a guess, made by putting other elements into another crystal's structure, with its cell estimated from like compounds, by learned potentials and a fit to DFT's volumes"}, "values": {"unscreened_plasma_energy_of_free_electrons_eV": null, "polarisation_of_plasmon_and_onset": "none, as they are those of the mean ε", "lowest_plasmon_eV": null, "interband_onset_eV": 0.53, "reflectance_percent": {"450 nm": 27, "550 nm": 25, "633 nm": 24, "650 nm": 24}, "permittivity_at_633_nm": {"ε1": 6.8, "ε2": 3.3}, "interband_ε2": {"0.5 eV": 0.75, "0.75 eV": 2.5, "1 eV": 2.8, "1.25 eV": 3.3, "1.5 eV": 4.3, "2 eV": 3.2, "3 eV": 6.6, "5 eV": 4.1}, "colour_CIELAB": {"L*": 57, "a*": -2, "b*": -3, "C*": 4}, "sunlight_absorbed_by_an_opaque_piece_percent": 74, "daylight_through_a_10_nm_film_percent": 63, "width_of_hyperbolic_range_eV": 0.0, "absorption_of_a_small_sphere_in_water_um2_per_um3": {"400 to 700 nm": 9.5, "700 to 1350 nm": 3.1}, "mean_interband_ε2_from_800_to_2500_nm": 2.9}, "ground_state": {"method": "r²SCAN+rVV10", "program": "dft", "energy_above_hull_meV_per_atom": 0, "magnetic_order": "none"}, "notes_on_the_results": {"notes": ["In this method it is a semimetal, whose few free carriers depend on how the Fermi level is smeared. Their plasma energy comes out about 0.3 eV (0.3 across c and 0.2 along c), which is too rough to count as a value, and the plasmon gets none either.", "Up to 8 eV, the mean ε₂ of the transitions between bands has 5 peaks, of which the lowest in energy and the most prominent are 4.3 at 1.5 eV, 7.4 at 2.9 eV, 5.4 at 4.3 eV and 5.7 at 6.8 eV. It first reaches 1 at 0.53 eV.", "At 633 nm, depending on the polarisation, it reflects 25% across c and 21% along c, a contrast of 4 points.", "Between 0.5 and 5 eV, a small sphere of it in water absorbs with its most prominent peak at 3.52 eV, where its cross-section for each volume is 24 μm² per μm³ and ε is 2.4 + 4.8i for the polarisation that absorbs most. By 5 eV that cross-section has risen further, to 37. The sphere's plasmon needs ε₁ near −3.5 and a small ε₂.", "From 6.83 eV to 7.03 eV, ε₁ is negative for one polarisation and positive for another. But to count as hyperbolic it has to be larger in size than ε₂ in both, and no such range is 0.05 eV wide. Within that stretch it comes nearest at 6.88 eV, where ε is 1.2 + 4.0i across c and −0.52 + 6.0i along c.", "The remaining notes are on the crystal's structure and ground state.", "The ground state's bands, in r²SCAN+rVV10, touch or overlap only slightly, and that functional can close a real gap.", "Spin–orbit coupling takes the ground state's density of states at the Fermi level from 0.02 to 0.00 per eV per atom."]}, "run_times": {"this_property": ["r²SCAN+rVV10 single point with independent-particle optics (14 atoms, 216 k-points, 126 empty bands, k·p interpolation between the k-points): 31 min on 16 vCPUs (Intel Xeon)."]}}